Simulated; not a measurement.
{"formula": "Ti5RhPt4", "space_group": "P4/mmm", "property": "electric field gradients and quadrupole couplings", "method": {"name": "r²SCAN", "program": "dft", "known_error": "In our tests on 74 crystals, none a known magnet or with a U, 83 quadrupole couplings lay typically 10% from the measured ones, but small ones can be far off, and in four salts with nearly degenerate d orbitals Fe's Mössbauer splittings were mostly 1.6 to 3 times too large."}, "notes": ["Spin–orbit coupling is left out, which can move the gradients at and beside Pt. In our tests it moved some heavy elements' by next to nothing, and Bi's in Bi₂Se₃ by over half.", "The gradients are those of the magnetic state, whose order, uneven filling of the orbitals or slight distortion can give a site a gradient or an asymmetry that the structure's symmetry forbids.", "The remaining notes are on the crystal's structure and ground state.", "r²SCAN can give a metal moments that are too large, or that the real one lacks, and can choose the wrong order."], "caution": "Some of these results are doubtful; see the notes after them.", "structure": {"cell": {"a": 2.834, "c": 18.989}, "sites": [["Ti", "1a", 0, 0, 0], ["Ti", "2g", 0, 0, 0.2029], ["Ti", "2g", 0, 0, 0.4062], ["Rh", "1d", 0.5, 0.5, 0.5], ["Pt", "2h", 0.5, 0.5, 0.1017], ["Pt", "2h", 0.5, 0.5, 0.3046]], "relaxed_in": "r²SCAN", "starting_structure": "a calculated one from the Alexandria database"}, "values": {"sites": null}, "ground_state": {"method": "r²SCAN", "program": "dft", "energy_above_hull_meV_per_atom": 28, "magnetic_order": "antiferromagnetic", "kind_of_order_is_decided_in_this_method": false}, "notes_on_the_results": {"notes": ["The gradients are for atoms at rest. Vzz is the tensor's principal value of largest size, in 10²¹ V/m², and η its asymmetry. A site's number counts its element's sites in the structure's order. None is given as a value, since a gradient at Pt didn't settle.", "At Pt1, Vzz = −6.16 along c and η = 0.", "The gradient at Pt2 didn't settle, since its Vzz of about −1.44 changes by 0.44 on a coarser mesh of k-points.", "By Löwdin's projections, Pt1's d orbitals hold 8.91 electrons, and dxy + dx²−y² − (dxz + dyz)/2 − dz² is −0.01, with z along the axis of Vzz. These counts move charge from anions to cations, so they compare only between sites with like neighbours, and to about 0.03 electron. A positive imbalance makes Vzz more positive, but uneven p orbitals, which aren't counted, often outweigh it.", "Vzz at other sites: Ti1 +0.57, Ti2 +0.67, Ti3 −0.20, Rh +8.23. Vzz at Ti3 is unsure, since it changes much with the k-points.", "At another element's site that isn't called unsure, a coarser mesh of k-points may change the gradient by up to a quarter, or by 0.04 × 10²¹ V/m² where it is small.", "The remaining notes are on the crystal's structure and ground state.", "The magnetic order is undecided, since the lowest states are too close to rank with confidence."]}, "run_times": {"this_property": ["r²SCAN single point with electric field gradients, 2 runs (20 atoms, spin-polarised, 800 eV cutoff): 2.1 min (288 k-points) and 3.1 min (648 k-points) on 16 vCPUs (AMD EPYC).", "r²SCAN single point (20 atoms, 288 k-points, spin-polarised): 85 s on 16 vCPUs (AMD EPYC).", "Together these used 1.8 vCPU-hours."]}}